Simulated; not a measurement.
{"material": "amorphous As₂₂Si₁₆Se₆₂", "family": "selector and phase-change alloys", "design": {"base": "Se", "second": "Si", "second_percent": 16, "third": "As", "third_percent": 22, "fourth": null, "fourth_percent": 0}, "nominal_atomic_percent": {"As": 22.0, "Se": 62.0, "Si": 16.0}, "method": "A learned potential (a NEP) cooled 6 melts of about 100 atoms (starting temperature 1200 K) at 0.7 K/ps, under 0.3 GPa, and another, PET-MAD, annealed them. r²SCAN+rVV10 then relaxed each glass's atoms and volume at 0 K. The melts were cooled under a load, which was chosen to bring six trial glasses near their measured densities. So fast a quench leaves more disorder than a real glass has, and the composition may really crystallise or unmix. VASP then calculated the cells in r²SCAN+rVV10 at one k-point, without spin. A cell counts as relaxed if no force is over 0.15 eV/Å. A learned potential proposes how the ions follow a strain or a field, and directions in which it slides are pinned. That can leave one cell's modulus a fifth too high. The moduli are Voigt's averages, an upper bound. Neighbours are counted within 0.4 Å of the sum of their covalent radii but not across four-membered rings, and their means are over the atoms. The mean bond length averages each kind of bond's median. The formation energy is from the elements' crystals and molecules, whose runs had their own cutoff and k-meshes, with no correction. The electrons' responses are plain r²SCAN's. The spectrum is of independent electrons on a finer mesh, with the empty bands raised by HSE06's shift. Tauc's line is fitted where α is 100,000 to 400,000 per cm. The index is at 1550 nm, from that spectrum alone. The index leaves out the defects' absorption, below the Tauc gap or under 0.25 eV in r²SCAN. A nearly gapless cell's index can be a fifth from the others'.", "check_against_measurements": {"summary": "Against measurements on chalcogenide films and glasses, this method's mean error, and its root-mean-square error in a change, were: density 3% low and 4% (32 cases, and 1 with no value); Young's modulus 14% low and 20% (32 cases); index 7% high and 11% (18 cases); dielectric constant κ 4% high and 24% (8 cases, and 2 with no value); Tauc gap 22% low and 29% (27 cases). Over amorphous materials of all sorts, they were 1% high and 2% for 50 bond lengths, and 1% high and 13% for 53 coordination numbers. Between like materials the Tauc gap did no better than predicting no change. There were too few cases to judge dielectric constant κ. No formation energy or thermal conductivity was compared.", "properties": {"density": {"bar": "met", "least_change_taken_as_resolved": "10%"}, "Young's modulus": {"bar": "missed, with an error in a change of 20%, against a bar of 13% and 44% for predicting no change", "least_change_taken_as_resolved": "22%"}, "refractive index": {"bar": "missed, with an error in a change of 11%, against a bar of 3.5% and 22% for predicting no change", "least_change_taken_as_resolved": "13%"}, "mean bond length": {"bar": "missed, with an error in a change of 2.7% among films, against a bar of 2% and 22% for predicting no change", "least_change_taken_as_resolved": "4%"}, "mean coordination number": {"bar": "missed, with an error in a change of 13% (15% among films), against a bar of 10% and 69% for predicting no change", "least_change_taken_as_resolved": "17%"}}, "failed": {"Tauc gap, between like materials": "an error in a change of 29%, against a bar of 9% and 24% for predicting no change"}}, "remarks": ["Tauc's line is fitted to the cells' mean r²SCAN spectrum of independent electrons, raised by that much, where α is 100,000 to 400,000 cm⁻¹."], "density_g_per_cm3": {"mean": 3.825, "standard_error": 0.055, "cells": 6}, "youngs_modulus_gpa": {"mean": 13.454, "standard_error": 0.792, "cells": 6}, "refractive_index": {"mean": 2.427, "standard_error": 0.013, "cells": 4}, "static_dielectric_constant": {"mean": 7.946, "standard_error": 0.31, "cells": 3}, "tauc_gap_ev": {"mean": 1.983, "standard_error": 0.042, "cells": 4}, "mean_coordination": {"mean": 2.543, "standard_error": 0.003, "cells": 6}, "mean_bond_length_angstrom": {"mean": 2.359, "standard_error": 0.002, "cells": 6}, "formation_energy_ev_per_atom": {"mean": -0.223, "standard_error": 0.002, "cells": 6}, "reuss_lower_bound_on_youngs_modulus_gpa": 11.694, "neighbours": {"As": {"As": {"number": 0.318, "median_distance_angstrom": 2.517}, "Se": {"number": 2.689, "median_distance_angstrom": 2.427}}, "Se": {"As": {"number": 0.954, "median_distance_angstrom": 2.427}, "Si": {"number": 1.03, "median_distance_angstrom": 2.287}}, "Si": {"Se": {"number": 3.99, "median_distance_angstrom": 2.287}}}, "spectrum": {"note": "Near and below the gap it includes the defect states that so fast a quench leaves.", "photon_energy_ev": [1.0, 1.5, 2.0, 2.5, 3.0, 3.5, 4.0, 4.5, 5.0], "epsilon_2": [0.483, 0.144, 0.115, 0.947, 3.122, 5.201, 6.397, 6.97, 7.103]}, "notes_on_the_results": {"remarks": ["Cell 2 gave no response to a field. Its gap in r²SCAN is under 0.25 eV, which is too narrow for a finite field.", "HSE06's highest filled and lowest empty levels at Γ, which may be a defect's, lie 2.20, 0.25, 1.88, 1.42 eV apart in the cells. It puts the six levels on each side of the gap 0.53 eV further apart, on average, than r²SCAN does.", "The cells' own indices are 2.408, 2.422, 2.465, 2.411, and those cells' mean density is 3.847 g/cm³."]}, "run_times": ["melt and quench on a learned NEP in LAMMPS, and an anneal on PET-MAD-S 1.6, 6 runs (100 atoms): 1,265 to 1,432 s each on 4 vCPUs (AMD EPYC).", "r²SCAN+rVV10 relaxation in VASP, 6 runs (100 atoms): 273 to 2,857 s each on 16 vCPUs (AMD EPYC, Intel Xeon).", "r²SCAN response to a field in VASP, 3 runs (100 atoms): 1,669 to 1,884 s each on 16 vCPUs (AMD EPYC).", "r²SCAN+rVV10 force constants in VASP, 3 runs (100 atoms): 470 to 901 s each on 16 vCPUs (AMD EPYC, Intel Xeon).", "r²SCAN+rVV10 elastic constants in VASP, 6 runs (100 atoms): 766 to 1,666 s each on 16 vCPUs (AMD EPYC, Intel Xeon).", "HSE06 levels in VASP, 4 runs (100 atoms): 201 to 1,102 s each on 16 vCPUs (AMD EPYC, Intel Xeon).", "r²SCAN optical spectrum in VASP, 4 runs (100 atoms): 432 to 964 s each on 16 vCPUs (AMD EPYC, Intel Xeon).", "r²SCAN response to a field in VASP, with no result: 131 s on 16 vCPUs (AMD EPYC)."]}